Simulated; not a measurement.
{"formula": "Sc7V9O24", "space_group": "P1", "property": "magnetic ground state among collinear orders", "method": {"name": "r²SCAN+U (U = 1 eV on V)", "program": "dft", "known_error": "On oxides and halides with a U in our tests, it told rightly whether a magnet has a net moment or is an antiferromagnet in 158 of 184, missed measured ordered moments by 0.3 μB on average, and gave an order to 10 of 11 that really have none. Its competing phases and elements may have used one too. Put on one zero, their energies agreed within 0.13 meV per atom in nine of ten, but about one magnetic run in fifty ended in another state."}, "notes": ["The moments are spins alone, and a site's is that within a sphere whose radius is about 0.4 of its atom's shortest bond.", "A label such as V1 counts that element's sites, in the structure's order.", "In our tests on oxides, the gap in r²SCAN with a U missed measured ones by 0.5 eV on average, and was about as often too wide as too narrow."], "caution": "Some of these results are doubtful; see the notes after them.", "values": {"magnetic_order": "ferromagnetic", "kind_of_order_is_decided_in_this_method": false, "net_moment_μB_per_formula_unit": 18.0, "magnetisation_T": 0.47, "site_moments_μB": {"V1": 1.53, "V2": 1.54, "V3": 1.56, "V4": 1.55, "V5": 1.53, "V6": 1.54, "V7": 1.53, "V8": 1.56, "V9": 1.57}, "list_of_orders": [{"order": "parallel spins", "energy_meV_per_magnetic_atom": 0}, {"order": "spins opposed in none of the V7–V8 pairs at 3.07 Å, none of the V2–V4 pairs at 3.15 Å, all of the V7–V9 pairs at 3.16 Å, none of the V5–V8 pairs at 3.16 Å, none of the V4–V5 pairs at 3.18 Å and none of the V5–V9 pairs at 3.59 Å", "energy_meV_per_magnetic_atom": 1.0}, {"order": "spins opposed in none of the V7–V8 pairs at 3.07 Å, none of the V2–V4 pairs at 3.15 Å, none of the V7–V9 pairs at 3.16 Å, all of the V5–V8 pairs at 3.16 Å, none of the V4–V5 pairs at 3.18 Å and none of the V5–V9 pairs at 3.59 Å", "energy_meV_per_magnetic_atom": 1.2}, {"order": "spins opposed in all of the V7–V8 pairs at 3.07 Å, none of the V2–V4 pairs at 3.15 Å, all of the V7–V9 pairs at 3.16 Å, none of the V5–V8 pairs at 3.16 Å, none of the V4–V5 pairs at 3.18 Å and none of the V5–V9 pairs at 3.59 Å", "energy_meV_per_magnetic_atom": 2.5}]}, "structure": {"cell": {"a": 8.275, "b": 8.294, "c": 8.337, "alpha": 109.56, "beta": 109.8, "gamma": 108.78}, "sites": [["Sc", "1a", 0, 0, 0], ["Sc", "1a", 0.0405, 0.2144, 0.7518], ["Sc", "1a", 0.2498, 0.4637, 0.2855], ["Sc", "1a", 0.4938, 0.9976, 0.4994], ["Sc", "1a", 0.5287, 0.7836, 0.8189], ["Sc", "1a", 0.7466, 0.9583, 0.2851], ["Sc", "1a", 0.8196, 0.533, 0.7856], ["V", "1a", 0.0342, 0.7137, 0.2557], ["V", "1a", 0.0669, 0.4973, 0.5665], ["V", "1a", 0.2821, 0.7479, 0.0345], ["V", "1a", 0.286, 0.2492, 0.5353], ["V", "1a", 0.3151, 0.0295, 0.7827], ["V", "1a", 0.5314, 0.2784, 0.3124], ["V", "1a", 0.5671, 0.4929, 0.0681], ["V", "1a", 0.7802, 0.2508, 0.0401], ["V", "1a", 0.7881, 0.7426, 0.5316], ["O", "1a", 0.0099, 0.2604, -0.0016], ["O", "1a", 0.0136, 0.4954, 0.3151], ["O", "1a", 0.0157, 0.2185, 0.4906], ["O", "1a", 0.064, 0.9766, 0.7762], ["O", "1a", 0.0581, 0.4851, 0.8125], ["O", "1a", 0.0618, 0.7933, 0.0564], ["O", "1a", 0.2301, 0.9808, 0.5028], ["O", "1a", 0.2586, 0.2031, 0.2612], ["O", "1a", 0.2629, 0.7759, 0.787], ["O", "1a", 0.292, 0.7134, 0.2711], ["O", "1a", 0.3293, 0.5119, 0.5714], ["O", "1a", 0.3299, 0.2937, 0.8127], ["O", "1a", 0.5035, 0.6965, 0.0257], ["O", "1a", 0.5145, 0.0184, 0.2575], ["O", "1a", 0.5168, 0.5177, 0.2905], ["O", "1a", 0.5547, 0.0158, 0.7649], ["O", "1a", 0.5498, 0.287, 0.5774], ["O", "1a", 0.5456, 0.2291, 0.0674], ["O", "1a", 0.7396, 0.7394, 0.7533], ["O", "1a", 0.7491, 0.9756, 0.5454], ["O", "1a", 0.7744, 0.4727, -0.0041], ["O", "1a", 0.7922, 0.0247, 0.082], ["O", "1a", 0.8149, 0.505, 0.5158], ["O", "1a", 0.8297, 0.7479, 0.3082]], "relaxed_in": "r²SCAN+U (U = 1 eV on V)", "starting_structure": "a calculated one from the Materials Project"}, "ground_state": {"method": "r²SCAN+U", "program": "dft", "energy_above_hull_meV_per_atom": 13}, "notes_on_the_results": {"notes": ["By their coarse meshes of k-points, the list's energies can be several meV off.", "The magnetic order is undecided, since the lowest states are too close to rank with confidence. One of them has opposed spins and no net moment, and the values are for another.", "This is the lowest state found from 49 collinear starts. The list's distances and energies, per V, are from rougher runs with fewer k-points, on the structure relaxed from parallel spins. With the two compared states relaxed and with the full k-points, the best other state lies 0.4 meV per V higher. The gap depends on the order: in r²SCAN+U and on the same k-points, another state, with opposed spins and no net moment, has a gap that is 0.09 eV wider. In the rougher runs, an opposed order at +2.3 meV per V has a gap in r²SCAN+U that is 0.18 eV wider than parallel spins'. The list leaves out further states, from +1.4 up.", "The electrons with a U may settle in several states, and this is the lowest that a search found in this cell."]}}